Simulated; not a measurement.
{"formula": "Y3Ga5O12", "space_group": "Ia-3d", "property": "point defect", "of": {"defect": "Si on Ga's site", "site": ["Ga", "24d", 0.375, 0, 0.25]}, "method": {"name": "DD-RSH-CAM supercell at one k-point, with the atoms held where r²SCAN left them after a search in PBEsol, and corrected for its size", "program": "VASP 6.6.1, with our DFT code for the band gap and the permittivities, and pydefect 0.10.1 for the correction", "known_error": "Seventeen donors' levels were 0.19 eV from measured ones on average, but the six deeper than 0.1 eV were 0.4 off and the worst 1.7."}, "notes": ["Only the nearest neighbours are listed, so longer bonds may be left out.", "The remaining notes are on the crystal's structure and ground state.", "The gap in r²SCAN is typically 20 to 30% too narrow, by our tests."], "caution": "Some of these results are doubtful; see the notes after them.", "values": {"host_band_gap_eV": 6.8, "stable_charges": [1, 0], "transition_levels": [{"charges": "+1/0", "above_valence_band_eV": 6.77, "below_conduction_band_eV": 0.03, "kind": "shallow donor"}]}, "structure": {"cell": {"a": 12.282}, "sites": [["Y", "24c", 0.125, 0, 0.25], ["Ga", "16a", 0, 0, 0], ["Ga", "24d", 0.375, 0, 0.25], ["O", "96h", 0.0276, 0.0552, 0.6499]], "relaxed_in": "r²SCAN", "starting_structure": "a measured one from the Crystallography Open Database"}, "ground_state": {"method": "r²SCAN", "program": "our DFT code", "energy_above_hull_meV_per_atom": 0, "magnetic_order": "none"}, "notes_on_the_results": {"notes": ["Charges from +1 to −1 were calculated, in a supercell of 80 atoms whose images lie 10.6 Å apart. There, at one mean-value k-point, away from Γ, VASP relaxed ten defect structures with PBEsol, and then, with r²SCAN, the best at each charge that the defect held. A relaxation stops, often at its first step in the second functional, once it is predicted to gain under 4 meV more in the first or 8 meV in the second, and that gain is counted. One that runs out of steps may have up to 50 meV left. The size correction (after Kumagai and Oba) uses a static permittivity of 12.5. Of two sites it is on the one that is lowest at a charge of +1, by 0.81 eV in PBEsol. Its other charges were started only there, and on another site its levels may differ.", "VASP then ran DD-RSH-CAM on three of the defect's structures and on the perfect cell, with the atoms held. Those are the states that were stable in r²SCAN or might become so, and the hybrid hasn't tested any other charge. The valence-band top is the perfect cell's highest level, moved by r²SCAN's step from its k-point to the true top, and the gap of 6.8 eV is DD-RSH-CAM's by our DFT code. DD-RSH-CAM's share of exact exchange falls from 100% at short range to 26% at long range, which is the inverse of the crystal's electronic permittivity, and is half way between at 0.3 Å.", "As the Fermi level rises through the gap, the defect's charge goes from +1 to 0. (+1/0) is shallow: no deeper state of its electron was found, and a hydrogen-like model with a calculated band mass of 0.35 free-electron masses binds it by roughly 0.03 eV. No negative state was found to be stable in the gap (though the crossing (+1/−1) lies only 0.40 eV inside the conduction band).", "Counting from the valence-band top, the study from r²SCAN's energies, in HSE06's gap of 5.3 eV, has (+1/0) shallow, about 0.03 eV from the conduction-band bottom by a hydrogen-like model.", "At a charge of +1, it has 4 O at 1.65 Å, where Ga had 4 O at 1.84 Å.", "In DD-RSH-CAM some of the charge is in a band at a charge of 0, so that state is left out.", "These further numbers aren't settled. A state at a charge of 0 isn't counted, since some of the charge is in a band. If it is counted, then by DD-RSH-CAM's own states, at +1, 0 and −1, (+1/0) lies 0.02 eV below the conduction-band bottom. The energy of so spread an electron depends on the cell. At its one k-point, the perfect crystal's lowest empty level lies 0.59 eV above the conduction-band bottom, and the electron gains up to 0.47 eV by exchange with itself.", "A shallow level's depth isn't the hybrid's own, since the model takes its mass and permittivity from the study in r²SCAN. In our tests on nine oxides of Zn, Cd or main-group metals, DD-RSH-CAM's gap was always wider than the measured one, by 0.7 eV on average. So this gap may be too wide, and levels may lie nearer one edge or both than is given."]}, "run_times": {"this_property": ["Our DFT code, r²SCAN DFPT permittivity and Born charges with their ground state (80 atoms, 3×3×3 k-mesh, further k-points of its own for the field's response): 5 s on one H100 GPU.", "Our DFT code, RPA@r²SCAN dielectric matrix at one q-point with its ground state (80 atoms, 1 k-point, 3,864 empty bands, 100 eV screening cutoff): 6.0 min on 16 vCPUs (AMD EPYC).", "Our DFT code, DD-RSH-CAM single point (80 atoms, 2×2×2 k-mesh): 4.6 min on 32 vCPUs (AMD EPYC).", "Our DFT code, r²SCAN single point (80 atoms, 3×3×3 k-mesh): 10 s on 16 vCPUs (AMD EPYC).", "Our DFT code, HSE06 single point (80 atoms, 2×2×2 k-mesh): 2.6 min on 32 vCPUs (AMD EPYC).", "Our DFT code, r²SCAN single point with band energies (80 atoms, 3×3×3 k-mesh, bands at 4 k-points): 16 s on 16 vCPUs (AMD EPYC).", "Our DFT code, r²SCAN DFPT Γ-point phonons, permittivity and Born charges with their ground state (80 atoms, 3×3×3 k-mesh, further k-points of its own for the field's response): 7.0 min on 16 vCPUs (AMD EPYC).", "pydefect, finite-size charge corrections, 12 runs: 2 to 4 s each on 4 vCPUs (AMD EPYC), summing to 29 s.", "Its runs, timed or not, include those on the perfect crystal, and the semilocal search for the defect's structures."]}}